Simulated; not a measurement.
{"formula": "TlSnAsTe3", "space_group": "P2_1/m", "property": "orbital make-up of the electronic states", "method": {"name": "r²SCAN+rVV10, with Löwdin's projections of the states", "program": "our DFT code", "known_error": "In our tests on 61 crystals, our DFT code and VASP agreed within 0.05 eV on a centre and 1 point on a share nine times in ten, but another choice of orbitals often changes a share by 10 to 60% of itself, and typically moves a centre by 0.1 eV, or by 0.3 for an early metal's d and 0.7 for a metal's p."}, "notes": ["Our DFT code projects the states on free atoms' orbitals, made orthogonal by Löwdin's method, and our own script averages over energy, so counts and shares are approximate.", "A shell's centre is the mean energy of the middle 80% of its filled states, over all its element's atoms, and its marks are the means around their 10% and 90% points. Its count includes its share of the bonds, so a formally empty shell has one too.", "Energies are from the Fermi level, and states are counted down to −17 eV. A shell may have gaps between its marks, so its centre is a mean and needn't be a level. Weight in a distant band can pull a mark far out, and the centre too.", "Densities of states are of both spins, and are converged to about 5%, except beside narrow peaks and in dips. Those at the Fermi level are averaged over about 0.1 eV, so beside a steep edge they take in its tail.", "The rest of the states lies in shells that aren't named, such as most elements' outer s, or in no orbital, as between the atoms.", "These states are calculated without spin–orbit coupling, which would split Sn 5p, Te 5p and Tl 6p."], "structure": {"cell": {"a": 8.533, "b": 4.305, "c": 11.272, "beta": 105.37}, "sites": [["Tl", "2e", 0.2255, 0.25, 0.2913], ["Sn", "2e", 0.6253, 0.25, 0.149], ["As", "2e", 0.139, 0.25, 0.5645], ["Te", "2e", 0.0977, 0.25, 0.7846], ["Te", "2e", 0.6379, 0.25, 0.8837], ["Te", "2e", 0.6597, 0.25, 0.433]], "relaxed_in": "r²SCAN+rVV10", "starting_structure": "a calculated one from the Alexandria database"}, "values": {"filled_shells": {"Tl 6s": {"electrons_per_atom": 1.9, "centre_eV": -5.37, "lower_mark_eV": -7.0, "upper_mark_eV": -1.8}, "Tl 6p": {"electrons_per_atom": 1.2, "centre_eV": -4.4, "lower_mark_eV": null, "upper_mark_eV": -0.9}, "Sn 5s": {"electrons_per_atom": 1.8, "centre_eV": -6.21, "lower_mark_eV": -9.9, "upper_mark_eV": -0.6}, "Sn 5p": {"electrons_per_atom": 2.0, "centre_eV": -4.12, "lower_mark_eV": null, "upper_mark_eV": -1.8}, "As 4s": {"electrons_per_atom": 1.8, "centre_eV": -11.27, "lower_mark_eV": -13.9, "upper_mark_eV": -4.8}, "As 4p": {"electrons_per_atom": 3.1, "centre_eV": -4.1, "lower_mark_eV": -9.2, "upper_mark_eV": -1.7}, "Te 5s": {"electrons_per_atom": 1.8, "centre_eV": -11.28, "lower_mark_eV": -13.1, "upper_mark_eV": -7.3}, "Te 5p": {"electrons_per_atom": 4.2, "centre_eV": -2.83, "lower_mark_eV": -6.2, "upper_mark_eV": -1.0}}, "states_at_the_fermi_level_per_eV_per_atom": 0.12, "mean_states_per_eV_per_atom_in_ranges_from_the_fermi_level": {"−1.5 to 0 eV": 0.41, "−0.3 to 0 eV": 0.22, "0 to 0.3 eV": 0.12, "0 to 1.5 eV": 0.34}, "shares_at_the_fermi_level_percent": {"Te 5p": 57, "Sn 5s": 17, "As 4p": 8, "Tl 6p": 5, "Tl 6s": 5, "Sn 5p": 2, "Te 5s": 1, "As 4s": 1, "the rest": 2}, "states_at_the_fermi_level_per_eV_per_atom_of_its_element": {"Tl 6s": 0.033, "Tl 6p": 0.039, "Sn 5s": 0.12, "Sn 5p": 0.017, "As 4s": 0.01, "As 4p": 0.06, "Te 5s": 0.004, "Te 5p": 0.14}}, "ground_state": {"method": "r²SCAN+rVV10", "program": "our DFT code", "energy_above_hull_meV_per_atom": 58, "magnetic_order": "none"}, "notes_on_the_results": {"notes": ["Part of Tl 6p lies far down, among the s bands, which pull its lower mark down to −12.1 eV, so that isn't given as a value.", "Part of Sn 5p lies far down, among the s bands, which pull its lower mark down to −11.3 eV, so that isn't given as a value.", "Within 1.5 eV of the Fermi level the density of states, per eV and atom and averaged over about 0.1 eV, is highest (0.86) at the lower end of that range. Within 1.5 eV of the Fermi level it is lowest (0.091) at +0.10 eV."]}, "run_times": {"this_property": ["Our DFT code, r²SCAN+rVV10 single point with density of states (12 atoms, 160 k-points, 720-point k-mesh for the density of states): 98 s on 16 vCPUs (Intel Xeon)."]}}